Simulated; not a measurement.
{"formula": "Cs2NaMoBr6", "space_group": "Fm-3m", "property": "relaxed structure and formation energy", "method": {"name": "r²SCAN+U+rVV10 (U = 2.7 eV on Mo)", "program": "dft", "known_error": "On oxides and halides with a U in our tests, it missed measured formation enthalpies by 0.03 eV per atom and volumes by 2% on average. Its competing phases and elements may have used any of our builds. Put on one zero, their energies agreed within 0.13 meV per atom in nine of ten, but about one magnetic run in fifty ended in another state."}, "notes": ["A learned potential took the relaxation's first steps, and DFT finished it. No distortion of lower symmetry was looked for, except any that an order of spins or orbitals brings, so the crystal may be unstable against one.", "The hull is built from a list of measured and predicted phases of these elements, in the same method. Most of those were relaxed by a learned potential and then loosely by DFT, which in a few left the potential's cell as it was.", "The energies of the metals with a U, and of O₂, F₂ and Cl₂, each have a shift that is fitted to measured formation enthalpies.", "The formation energy is relative to bcc Cs, bcc Na, Mo's fitted energy and solid Br₂.", "Our list of phases has no other structure of this formula, so none was compared.", "The relaxed crystal is itself among the listed phases, one from the Materials Project.", "Its gap is called direct or indirect in the zone of the magnetic cell, which is twice as large as the crystal's primitive cell and folds its bands.", "r²SCAN+U+rVV10 can choose the wrong magnetic order, or give one to a crystal that really has none."], "caution": "Some of these results are doubtful; see the notes after them.", "values": {"formation_energy_eV_per_atom": -1.595, "energy_above_hull_meV_per_atom": 0, "band_gap_eV": 2.94, "gap_is_direct": true, "least_direct_gap_eV": 2.94, "density_g_per_cm3": 4.39, "volume_Å3_per_atom": 32.69, "magnetic_order": "antiferromagnetic", "kind_of_order_is_decided_in_this_method": true, "net_moment_μB_per_formula_unit": 0.0, "dimensions_of_bonding": 3, "is_polar": false, "nearest_neighbours_Å": {"Mo–Br": 2.62, "Na–Br": 2.85, "Cs–Br": 3.87}, "neighbours": {"Cs": "12 Br at 3.87 Å [CsBr₁₂ cuboctahedron]", "Na": "6 Br at 2.85 Å [NaBr₆ octahedron]", "Mo": "6 Br at 2.62 Å [MoBr₆ octahedron]", "Br": "1 Mo at 2.62 Å, 1 Na at 2.85 Å and 4 Cs at 3.87 Å"}, "lowest_mixture_of_other_formulas": [{"formula": "Cs3Mo2Br9", "space_group": "P6_3/mmc", "share_of_atoms": 0.7, "formation_energy_eV_per_atom": -1.465, "structure_is_from": "the Materials Project"}, {"formula": "NaBr", "space_group": "Fm-3m", "share_of_atoms": 0.2, "formation_energy_eV_per_atom": -1.8, "structure_is_from": "the Materials Project"}, {"formula": "CsBr", "space_group": "Pm-3m", "share_of_atoms": 0.1, "formation_energy_eV_per_atom": -2.06, "structure_is_from": "the Materials Project"}], "energy_above_that_mixture_meV_per_atom": -3}, "structure": {"cell": {"a": 10.935}, "sites": [["Cs", "8c", 0.25, 0.25, 0.25], ["Na", "4a", 0, 0, 0], ["Mo", "4b", 0.5, 0.5, 0.5], ["Br", "24e", 0.2607, 0, 0]], "relaxed_in": "r²SCAN+U+rVV10 (U = 2.7 eV on Mo)", "before_relaxation": {"source": "a calculated one from the Materials Project", "space_group": "Fm-3m", "cell": {"a": 11.189}, "sites": [["Cs", "8c", 0.25, 0.25, 0.25], ["Na", "4a", 0, 0, 0], ["Mo", "4b", 0.5, 0.5, 0.5], ["Br", "24e", 0.2656, 0, 0]]}}, "notes_on_the_results": {"notes": ["Through its 6 Br, Na shares corners with 6 Mo. Through its 6 Br, Mo shares corners with 6 Na. That count leaves out Cs.", "Occupations of the d shells' natural orbitals, out of 1 for each spin, with U = 2.7 eV on Mo: Mo, majority 0.99 × 3, 0.38 × 2 and minority 0.29 × 2, 0.10 × 2, 0.09.", "The gap in r²SCAN+U+rVV10 may be too narrow, but a U on Mo or W can also open a gap in a crystal that is really a metal."]}, "run_times": {"relaxation_and_ground_state": ["r²SCAN+U+rVV10 single point, 7 runs (spin-polarised): from 5 s (10 atoms, 32 k-points, light settings) to 20 s (20 atoms, 16 k-points, light settings) on 4 vCPUs, summing to 81 s.", "r²SCAN+U+rVV10 single point (20 atoms, 64 k-points, spin-polarised): 15 s on 16 vCPUs (Intel Xeon Platinum 8259CL).", "r²SCAN+U+rVV10 relaxation (10 atoms, 3×3×3 k-mesh, spin-polarised, 5 steps): 14 s on 4 vCPUs (AMD EPYC).", "r²SCAN+U+rVV10 single point (10 atoms, 3×3×3 k-mesh, light settings): 7 s on 4 vCPUs (Intel Xeon 6975P-C).", "r²SCAN+U+rVV10 single point with band energies (20 atoms, 64 k-points, bands at 29 k-points, spin-polarised): 23 s on 16 vCPUs (AMD EPYC).", "r²SCAN+U+rVV10 single point with band energies (20 atoms, 64 k-points, bands at 3 k-points, spin-polarised): 33 s on 4 vCPUs (Intel Xeon Platinum 8375C).", "Together these used 19 vCPU-minutes."]}}